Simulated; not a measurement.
{"formula": "LiBiMnF6", "space_group": "P-31c", "property": "magnetic ordering temperature, exchange couplings and magnons", "method": {"name": "r²SCAN+U (U = 1.7 eV on Mn) fit to collinear orders' energies, with a classical Monte Carlo", "program": "The DFT code and UppASD 6.0.2", "known_error": "On oxides and fluorides with a U it was mostly too low, and came within a quarter of the measured ordering temperature for 7 of 9 in our first test but only 1 of 11 in a second, where it gave 0.1 to 2 times the measured one, and it was far too high for a ferromagnetic iodide."}, "notes": ["These values belong to the calculated collinear order, which may well not be the real one, and another order would have others.", "The couplings are from the energies of collinear orders, with the relaxed crystal held. 10 runs were made, in cells of up to 36 atoms. The k-meshes have 24 to 48 points.", "The model leaves out anisotropy, which can hold a collinear order against a small gain.", "The Curie–Weiss temperature is much rougher than an ordering temperature, and can have the wrong sign where couplings compete.", "A coupling's neighbours are the number of such pairs that an atom of its first site has, on average.", "With the same couplings, quantum spins S would have mean-field and Curie–Weiss temperatures (S + 1)/S times as large as these classical ones.", "With a U the couplings and magnons may still be too strong. Classical spins order too low, which can hide that in the temperature.", "The values leave out spin–orbit coupling.", "The remaining notes are on the crystal's structure and ground state.", "In our tests on five chlorides and bromides, the gap in r²SCAN with a U was up to 1.5 eV too narrow. We have tested no fluoride, whose gap may be several eV too narrow.", "With spin–orbit coupling a gap in r²SCAN+U is usually too narrow, so it needn't be nearer the real one than the gap without.", "r²SCAN+U can choose the wrong magnetic order, or give one to a crystal that really has none."], "caution": "Some of these results are doubtful; see the notes after them.", "structure": {"cell": {"a": 5.292, "c": 9.973}, "sites": [["Li", "2c", "1/3", "2/3", 0.25], ["Bi", "2b", 0, 0, 0], ["Mn", "2d", "2/3", "1/3", 0.25], ["F", "12i", 0.011, 0.3532, 0.1358]], "relaxed_in": "r²SCAN+U (U = 1.7 eV on Mn)", "starting_structure": "a calculated one from the Alexandria database"}, "values": {"neel_temperature_K": null, "mean_field_temperature_K": null, "curie_weiss_temperature_K": -1.2, "model_keeps_the_order": false, "magnon_bandwidth_meV": null, "mean_spins_with_what_they_induce_μB": {"Mn": 5.0}, "chief_couplings": [{"pair": "Mn–Mn", "distance_Å": 5.29, "neighbours": 6, "spins": "parallel", "J_meV": 0.0}, {"pair": "Mn–Mn", "distance_Å": 5.85, "neighbours": 6, "spins": "opposed", "J_meV": 0.05}, {"pair": "Mn–Mn", "distance_Å": 7.89, "neighbours": 6, "spins": "opposed", "J_meV": -0.1}]}, "ground_state": {"method": "r²SCAN+U", "program": "dft", "energy_above_hull_meV_per_atom": 33, "magnetic_order": "antiferromagnetic", "kind_of_order_is_decided_in_this_method": false}, "notes_on_the_results": {"notes": ["They are fitted to E = −Σ J e·e over pairs of unit vectors, so a positive J favours parallel spins. There are 3 couplings, out to 7.9 Å, which take in those of longer bonds. The fit misses the energies by 0.00 meV per spin, where those energies span 0.67 meV per spin. One of the orders lies 0.18 meV per spin below the calculated order.", "All of one atom's couplings add up to: Mn +0.30 meV. In such a sum each counts as positive where it favours this order. In the model, parallel spins lie 0.30 meV per spin above this order, with the structure held.", "Cooled in UppASD, the model ends in another collinear order, 0.18 meV per spin below this order. That gain is 54.6% of the cooled state's energy. In that state the Mn–Mn pairs at 5.29 Å that are parallel in this order have a mean cosine of −0.33, and the Mn–Mn pairs at 5.85 Å that are opposed in this order have a mean cosine of +0.33.", "In a classical Monte Carlo (UppASD) the cooled state orders at 1.9 K, against 2.6 K in mean field. Since that state isn't the collinear order that was calculated, neither of its temperatures is given as a value.", "The remaining notes are on the crystal's structure and ground state.", "The magnetic order is undecided, since the lowest states are too close to rank with confidence.", "The gap depends on the order: in r²SCAN+U and on the same k-points, another state, with a net moment of 5.0 μB per formula unit, has a gap that is 0.25 eV narrower."]}, "run_times": {"this_property": ["r²SCAN+U single point, 2 runs (18 atoms, 48 k-points, spin-polarised): 14 to 19 s each on 4 vCPUs (Intel Xeon).", "r²SCAN+U single point, 8 runs (36 atoms, spin-polarised): from 5 s (24 k-points) to 18 s (48 k-points) on 16 vCPUs, summing to 96 s.", "UppASD, classical Heisenberg Monte Carlo temperature scan with the model's ground state (2 spins and 18 couplings per cell, supercells of some thousands of spins): 23 s on 16 vCPUs (Intel Xeon).", "Together these used 34 vCPU-minutes."]}}